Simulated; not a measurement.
{"formula": "ErAu", "space_group": "Pm-3m", "property": "relaxed structure and ground state", "method": {"name": "rev-vdW-DF2", "program": "VASP 6.6.1", "in_general": "The crystal is relaxed with density functional theory in VASP, a plane-wave PAW code, using rev-vdW-DF2, a nonlocal van der Waals functional, with spin. DFT starts from a learned potential's guess (PET-MAD or PET-OMat) where that lies near the starting structure, and from the starting structure too where the guess goes far. A few collinear magnetic orders are tried wherever a moment survives, and the relaxation keeps the starting symmetry unless such an order lowers it. All this is at 0 K, for perfectly ordered crystals, without zero-point energy, spin–orbit coupling or a Hubbard U. VASP gives the energies, forces and stresses, and our own optimiser moves the atoms and the cell, with the stress corrected for the finite cutoff.", "caveats": ["Holding 4f in the core can leave false steps in formation energy against La and Lu, which keep it in the valence. We haven't measured them in rev-vdW-DF2. A frozen 4f shell overstates the lanthanides' contraction. In our r²SCAN tests against measured cells, insulators' volumes were typically 2% too large with Pr or Nd and 1 to 2% too small with Dy to Tm, against 0.5% too large with Y, La or Lu.", "Our PAW files hold the 4f electrons of Er in the core, as those of a trivalent ion, so its 4f moments and levels are left out unless a method treats that shell by name."]}, "notes": ["Er is calculated as trivalent, with its 4f electrons held in the core, so their moment and levels are left out.", "Holding 4f in the core can leave false steps in formation energy against La and Lu, which keep it in the valence. We haven't measured them in rev-vdW-DF2. A frozen 4f shell overstates the lanthanides' contraction. In our r²SCAN tests against measured cells, insulators' volumes were typically 2% too large with Pr or Nd and 1 to 2% too small with Dy to Tm, against 0.5% too large with Y, La or Lu."], "structure": {"cell": {"a": 3.535}, "sites": [["Er", "1a", 0, 0, 0], ["Au", "1b", 0.5, 0.5, 0.5]], "relaxed_in": "rev-vdW-DF2", "starting_structure": "a measured one from the Crystallography Open Database", "before_relaxation": {"space_group": "Pm-3m", "cell": {"a": 3.535}, "sites": [["Er", "1a", 0, 0, 0], ["Au", "1b", 0.5, 0.5, 0.5]]}}, "values": {"volume_Å3_per_atom": 22.09, "density_g_per_cm3": 13.69, "formation_energy_eV_per_atom": -0.928, "band_gap_eV": 0.0, "magnetic_order_without_4f_moments": "none"}, "measured": ["Measured at an unlisted temperature: a = 3.535 Å (McMasters et al., Journal of the Less Common Metals, 1971; COD 1510124). The relaxed volume is the same."], "notes_on_the_results": {"notes": ["Relaxed ErAu: space group Pm-3m, 2 atoms in the primitive cell, 22.09 Å³ per atom, 13.69 g/cm³", "Neighbours: Er has 8 Au at 3.06 Å and 6 Er at 3.53 Å. Au has 8 Er at 3.06 Å and 6 Au at 3.53 Å.", "Formation energy: −0.928 eV per atom, from hcp Er (space group P6_3/mmc) and fcc Au (space group Fm-3m).", "Magnetism: no moments. No lower state came from starting with parallel or opposed spins. Er's 4f moment is left out, since its 4f electrons are held in the core.", "Band gap (rev-vdW-DF2): none, so it is a metal. The density of states at the Fermi level, averaged over about 0.1 eV, is 0.48 per eV per atom."]}, "run_times": {"this_calculation": ["VASP, rev-vdW-DF2 single point, 6 runs (light settings): from 15 s (2 atoms, 5×5×5 k-mesh, spin-polarised) to 59 s (4 atoms, 432 k-points, spin-polarised) on 16 vCPUs (AMD EPYC), summing to 3.2 min.", "The learned potential PET-OMat, finite-difference Hessian to precondition DFT's relaxation, 2 runs (2 atoms): 9 to 12 s each on 4 vCPUs (Intel Xeon).", "VASP, rev-vdW-DF2 relaxation, 2 runs (2 atoms, 3 steps): 43 s (11×11×11 k-mesh) and 53 s (2,916 k-points) on 16 vCPUs (Intel Xeon).", "VASP, rev-vdW-DF2 single point with band energies (2 atoms, 11×11×11 k-mesh, bands at 118 k-points): 21 s on 16 vCPUs (AMD EPYC).", "Together these used 83 vCPU-minutes."]}}